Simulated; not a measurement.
{"formula": "Sc5Sb2As2", "space_group": "Cmce", "property": "relaxed structure and formation energy", "method": {"name": "r²SCAN", "program": "dft", "known_error": "On compounds other than oxides and halides in our tests, it missed measured formation enthalpies by 0.06 eV per atom and volumes by 1.6% on average. Its competing phases and elements may have used any of our builds. Put on one zero, their energies agreed within 0.13 meV per atom in nine of ten, but about one magnetic run in fifty ended in another state."}, "notes": ["A learned potential took the relaxation's first steps, and DFT finished it. No distortion of lower symmetry was looked for, except any that an order of spins or orbitals brings, so the crystal may be unstable against one.", "The values with spin–orbit coupling rest on a further run, with no atom moved and the spins started along c. All the others leave it out.", "The hull is built from a list of measured and predicted phases of these elements, in the same method. Most of those were relaxed by a learned potential and then loosely by DFT, which in a few left the potential's cell as it was.", "In our tests the cohesive energies of 22 transition metals missed by 0.4 eV per atom on average, and a compound carries its elements' errors in proportion.", "The states at the Fermi level are averaged over about 0.1 eV.", "A label such as Sc1 counts that element's sites, in the structure's order.", "Our list of phases has no other structure of this formula, so none was compared."], "caution": "Some of these results are doubtful; see the notes after them.", "structure": {"cell": {"a": 14.094, "b": 7.484, "c": 7.484}, "sites": [["Sc", "4a", 0, 0, 0], ["Sc", "16g", 0.1255, 0.154, 0.3425], ["Sb", "8d", 0.2033, 0, 0], ["As", "8f", 0, 0.1486, 0.6454]], "relaxed_in": "r²SCAN", "before_relaxation": {"source": "a calculated one from the Alexandria database", "space_group": "Cmce", "cell": {"a": 14.152, "b": 7.453, "c": 7.483}, "sites": [["Sc", "4a", 0, 0, 0], ["Sc", "16g", 0.1254, 0.1561, 0.3421], ["Sb", "8d", 0.2038, 0, 0], ["As", "8f", 0, 0.1472, 0.6452]]}}, "values": {"formation_energy_eV_per_atom": -1.205, "energy_above_hull_meV_per_atom": 60, "cohesive_energy_eV_per_atom": 4.65, "band_gap_eV": 0.0, "states_at_fermi_level_per_eV_per_atom": 0.58, "unenhanced_sommerfeld_coefficient_mJ_per_K2_per_mol_of_atoms": 1.36, "density_g_per_cm3": 5.2, "volume_Å3_per_atom": 21.93, "magnetic_order": "ferromagnetic", "kind_of_order_is_decided_in_this_method": true, "net_moment_μB_per_formula_unit": 2.55, "formation_energy_with_spin_orbit_eV_per_atom": -1.205, "band_gap_with_spin_orbit_eV": 0.0, "states_at_fermi_level_with_spin_orbit_per_eV_per_atom": 0.57, "dimensions_of_bonding": 3, "is_polar": false, "nearest_neighbours_Å": {"Sc–As": 2.74, "Sc–Sb": 2.87}, "neighbours": {"Sc1": "4 As (2 at 2.85 and 2 at 2.88 Å), 2 Sb at 2.87 Å and 8 Sc (4 at 3.32 and 4 at 3.35 Å)", "Sc2": "3 As (1 at 2.74 and 2 at 2.88 Å), 3 Sb (1 at 2.92, 1 at 3.02 and 1 at 3.05 Å) and 4 Sc at 3.30 to 3.54 Å", "Sb": "7 Sc at 2.87 to 3.05 Å", "As": "8 Sc (2 at 2.74, 1 at 2.85 and 5 at 2.88 Å) and 1 As at 3.11 Å"}, "shortest_distances_of_other_pairs_Å": {"Sb–Sb": 3.97}, "lowest_mixture_of_other_formulas": [{"formula": "ScAs", "space_group": "Fm-3m", "share_of_atoms": 0.444, "formation_energy_eV_per_atom": -1.593, "structure_is_from": "the Materials Project"}, {"formula": "Sc5Sb3", "space_group": "Pnma", "share_of_atoms": 0.444, "formation_energy_eV_per_atom": -0.973, "structure_is_from": "the Materials Project"}, {"formula": "ScSb", "space_group": "Fm-3m", "share_of_atoms": 0.111, "formation_energy_eV_per_atom": -1.121, "structure_is_from": "the Materials Project"}], "energy_above_that_mixture_meV_per_atom": 60}, "notes_on_the_results": {"notes": ["Through its 4 As, Sc1 shares edges with 8 Sc, and corners with 12 Sc (Sc–As–Sc 135 to 138°). Through its 3 As, Sc2 shares a face with 1 Sc, edges with 4 Sc, and corners with 10 Sc (Sc–As–Sc 91 to 145°). That count leaves out Sb.", "The formation energy is relative to hcp Sc (ferromagnetic in r²SCAN, unlike the real metal; the moments lower that metal by about 40 meV per Sc atom), rhombohedral Sb and black As (not its usual form).", "DFT often gives a metal weak moments that the real one lacks, so this one's may not be real."]}, "run_times": {"relaxation_and_ground_state": ["The learned potential PET-MAD, first guess at the structure, which DFT may not use (18 atoms): 11 s on 4 vCPUs (Intel Xeon).", "r²SCAN single point, 2 runs (18 atoms): 18 s (96 k-points, light settings) and 33 s (3×3×3 k-mesh, spin-polarised) on 4 vCPUs (Intel Xeon).", "r²SCAN single point, 16 runs: from 16 s (18 atoms, 288 k-points) to 1.9 min (18 atoms, 96 k-points, spin-polarised, light settings) on 16 vCPUs, summing to 10 min.", "r²SCAN relaxation, 5 runs: from 19 s (18 atoms, 96 k-points, 4 steps) to 3.5 min (36 atoms, 75 k-points, spin-polarised, 5 steps) on 16 vCPUs, summing to 8.2 min.", "r²SCAN single point with band energies, 3 runs (18 atoms, 288 k-points, spin-polarised): from 53 s (bands at 17 k-points) to 79 s (bands at 122 k-points) on 16 vCPUs (Intel Xeon), summing to 3.5 min.", "r²SCAN single point with density of states (18 atoms, 48 k-points, 384-point k-mesh for the density of states, spin-polarised): 20 s on 16 vCPUs (AMD EPYC).", "r²SCAN+SOC single point with density of states (18 atoms, 48 k-points, 384-point k-mesh for the density of states): 2.8 min on 16 vCPUs (AMD EPYC).", "Together these used 6.8 vCPU-hours."]}}